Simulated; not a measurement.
{"formula": "BiMnCr2O8", "space_group": "Cmmm", "property": "magnetocrystalline anisotropy and orbital moments", "method": {"name": "r²SCAN with spin–orbit coupling, by second variation with a local stand-in for r²SCAN's exchange–correlation kernel in the spins' response", "program": "dft", "known_error": "On 20 ferromagnetic metals in our tests, given their measured structures and orders, it had the measured easy direction for 15 and the anisotropy constant within a factor of two for 10, but another order can reverse its sign."}, "notes": ["The finest k-mesh has 3,072 points, with 79 empty bands and a smearing of 0.1 eV.", "In the calculated order, spins are parallel out to 3.23 Å, and opposed in all of the Cr–Mn pairs at 3.52 Å and in none of the Cr–Cr pairs at 4.55 Å. The real crystal's pattern can be another.", "An element's sites are numbered as they come in the structure.", "The remaining notes are on the crystal's structure and ground state.", "r²SCAN+U can choose the wrong magnetic order, or give one to a crystal that really has none."], "caution": "The crystal's structure or ground state is in some doubt; see the notes after the results.", "values": {"anisotropy_constant_MJ_per_m3": null}, "structure": {"cell": {"a": 6.413, "b": 6.442, "c": 6.115}, "sites": [["Bi", "2a", 0, 0, 0], ["Mn", "2d", 0, 0, 0.5], ["Cr", "4l", 0, 0.5, 0.2642], ["O", "4g", 0.32, 0, 0], ["O", "4h", 0.3021, 0, 0.5], ["O", "8n", 0, 0.1985, 0.2732]], "relaxed_in": "r²SCAN+U (U = 1.7 eV on Mn and 1 eV on Cr)", "starting_structure": "a calculated one from the Alexandria database"}, "ground_state": {"method": "r²SCAN+U", "program": "dft", "energy_above_hull_meV_per_atom": 100, "magnetic_order": "ferrimagnetic"}, "notes_on_the_results": {"notes": ["None of the figures below is given as a value, since it is an oxide or a halide that comes out as a metal, which is often false and then spoils the anisotropy.", "Spin–orbit coupling is added to the collinear state by second variation. In r²SCAN the spin moments within atomic spheres are Mn −2.32, Cr 2.07, O1 −0.03, O2 −0.11 μB. This calculation leaves out the U, so its moments and gap differ from the ground state's. The net spin moment gives μ₀M = 0.18 T. The magnetic atoms are taken to be those of Mn and Cr.", "The easiest direction comes out as b. Spins along a cost 0.117 meV per magnetic atom more, and along c, the hardest, 0.147. The barrier between the first two is K = 0.44 MJ/m³.", "Orbital moments within atomic spheres, in second variation, with the spins along b and then along a, and positive where parallel to the atom's spin: Mn −0.015 and −0.025; Cr −0.035 and −0.027 μB.", "The remaining notes are on the crystal's structure and ground state.", "The crystal comes out as a metal with its U, which suits insulators: a U favours moments, and an order of charges or orbitals that would open a gap can be missed."]}, "run_times": {"this_property": ["r²SCAN single point with force-theorem magnetic anisotropy, 2 runs (12 atoms, 384 k-points, spin-polarised): 49 s and 2.3 min (3,072-point k-mesh for the non-self-consistent bands) on 16 vCPUs (Intel Xeon).", "pymatgen, Ewald sums of magnetic dipoles: 1 s on 4 vCPUs (Intel Xeon).", "Together these used 50 vCPU-minutes."]}}